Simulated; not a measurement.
{"reaction": "SiCl2(NH2)2 → SiCl2(NH2) + NH2", "what": "Loss of NH2 from diaminodichlorosilane as a radical, in the gas", "ligands": {"NH2": "amido"}, "about": "Each species is calculated as one uncharged molecule in vacuum, in its lowest form found, whatever its form in a real solid, liquid or vapour. Molecules are chosen to fill series, and some have never been made.", "series": ["Loss of NH2 from MCl2(NH2)2 as a radical, in the gas", "Loss of X from SiCl2X2 as a radical, in the gas", "Loss of NH2 from Si(NH2)2Z2 as a radical, in the gas", "Loss of NH2 from Si(NH2)ₙCl₄₋ₙ as a radical, in the gas"], "method": {"program": "The DFT code, in Gaussian basis sets, with all electrons and scalar relativity (X2C).", "structures": "Shapes, conformers and spins were searched with the learned potential OrbMol-v2. The lowest few of each spin were then relaxed in PBE0-D3(BJ), which also gave the harmonic vibrations. That used x2c-TZVPPall on C and H, and the energies' basis on other atoms.", "energies": "Single points on those structures, each with a search for lower electronic states, in x2c-TZVPPall (quadruple zeta from K on) with added diffuse functions, and with no counterpoise correction. Open shells are unrestricted, and so is a singlet where that lowers it. Each species has the spin that is lowest in ωB97M-V, which is the main method. ωB97M(2) is a double hybrid.", "CCSD(T)": "On restricted Hartree–Fock orbitals, in x2c-TZVPPall, plus MP2's change on going to x2c-QZVPPall with added diffuse functions. Hf to Hg instead have cc-pwCVTZ-PP and cc-pwCVQZ-PP, with core potentials. The valence is correlated, with any shells just under it, and the rest is frozen. It isn't extrapolated to a complete basis.", "thermal_terms": "An ideal gas at 1 bar, of rigid rotors with PBE0-D3(BJ)'s unscaled harmonic vibrations. The entropy of modes under about 100 cm⁻¹ is damped by Grimme's formula. Only one conformer counts, so entropies and free energies of floppy molecules are rough. All the methods share these terms, and the spin–orbit shift.", "charges_and_bond_orders": "Intrinsic charges and spin populations come from the DFT code's own form of intrinsic atomic orbitals, and bond orders are Wiberg–Mayer indices in similar orbitals.", "spin_orbit_coupling": "Only degenerate radicals' first-order lowering is counted, from their PBE0 orbitals, or for a free atom from the DFT code's built-in PBE atom."}, "check_against_measurements": "This reaction counts as unchecked, as the check had too few cases like it. On 36 measured main-group bond enthalpies (nearly all to H, halogens or alkyls, and none of them to Ga or In), ωB97M-V is off by a mean of 10 kJ/mol (3.1%), and passes the marks that were set beforehand.", "check_of_the_search": "Of 139 random reactions that were searched again, with 2.5 times the effort and other random starts, 0 of 263 species and 2 of 32 saddles came out over 4 kJ/mol lower. The largest fall in a barrier was 41 kJ/mol (13%). The reaction enthalpies moved by a mean of 0.1 kJ/mol (0.04%). That leaves out 1 whose repeat hadn't ended.", "products_less_reactants": {"enthalpy_at_298_K_kJ_per_mol": {"ωB97M-V": 473.1, "PBE0-D3(BJ)": 447.6, "r²SCAN-D4": 436.0, "ωB97M(2)": 473.7, "CCSD(T)": 466.3}, "agreement": "The 5 values agree on its sign. They span 38 kJ/mol, or 8% of ωB97M-V's.", "its_parts_kJ_per_mol": {"ωB97M-V electronic energy": 489.7, "spin–orbit shift": 0.0, "PBE0-D3(BJ) zero-point energy": -22.4, "heating to 298 K": 5.8}, "PBE0-D3(BJ)_entropy_at_298_K_J_per_mol_K": 174, "ωB97M-V_Gibbs_energy_at_1_bar_kJ_per_mol": {"298 K": 421, "500 K": 386, "700 K": 352}, "D3(BJ)_dispersion's_part_of_PBE0's_value_kJ_per_mol": 6.4}, "the_broken_bond_in_PBE0-D3(BJ)": {"ligand": "NH2", "distances_Å": {"Si–N": 1.689}, "bond_order": 0.9, "relaxed_force_constant_N_per_m": 449, "ligand's_intrinsic_charge_e": -0.33, "ligand's_Bader_charge_e": -0.76, "electronic_energy_to_part_the_unrelaxed_fragments_kJ_per_mol": 476, "their_relaxation_afterwards_kJ_per_mol": {"the rest": -7, "the ligand": -6}}, "ceilings_on_the_rate": {"method": "A rough ceiling, as no path was searched: the equilibrium constant, times the rate at which the two products would rejoin if every collision of hard spheres 5 Å across did so, and at most kT/h. A barrier to rejoining, a change of spin or the need to line up makes the real rate lower, perhaps by powers of ten. It's the forward rate alone, in the high-pressure limit, so a small molecule at a reactor's pressure can be far slower, and a surface far faster. The rates aren't checked against measurements, and an error of 10 kJ/mol changes one 8-fold at 300 °C. The methods share their entropies, whose error can be tenfold too, and isn't in the spread.", "200 °C": {"log10_of_the_rate_per_s": {"ωB97M-V": -33.1, "PBE0-D3(BJ)": -30.3, "r²SCAN-D4": -29.0, "ωB97M(2)": -33.2, "CCSD(T)": -32.4}, "spread_across_methods_in_powers_of_ten": 4.2, "in_ωB97M-V": {"set_by": "the products' parting", "ΔH_kJ_per_mol": 473, "log10_of_the_prefactor_of_exp(−ΔH/RT)_per_s": 19.1}}, "300 °C": {"log10_of_the_rate_per_s": {"ωB97M-V": -24.1, "PBE0-D3(BJ)": -21.7, "r²SCAN-D4": -20.7, "ωB97M(2)": -24.1, "CCSD(T)": -23.5}, "spread_across_methods_in_powers_of_ten": 3.4, "in_ωB97M-V": {"set_by": "the products' parting", "ΔH_kJ_per_mol": 472, "log10_of_the_prefactor_of_exp(−ΔH/RT)_per_s": 18.9}}, "400 °C": {"log10_of_the_rate_per_s": {"ωB97M-V": -17.7, "PBE0-D3(BJ)": -15.7, "r²SCAN-D4": -14.8, "ωB97M(2)": -17.8, "CCSD(T)": -17.2}, "spread_across_methods_in_powers_of_ten": 2.9, "in_ωB97M-V": {"set_by": "the products' parting", "ΔH_kJ_per_mol": 471, "log10_of_the_prefactor_of_exp(−ΔH/RT)_per_s": 18.8}}}, "species": [{"species": "SiCl2(NH2)2", "name": "diaminodichlorosilane", "formula": "H4Cl2N2Si", "spin": "singlet", "starts_relaxed": {"by the learned potential": 32, "by DFT, until clearly higher": 1}, "in_PBE0-D3(BJ)": {"bonds_to_the_centre": [{"ligand": "Cl", "count": 2, "distances_Å": {"Si–Cl": 2.057}, "bond_order": 0.84, "relaxed_force_constant_N_per_m": 266, "ligand's_intrinsic_charge_e": -0.35}, {"ligand": "NH2", "count": 2, "distances_Å": {"Si–N": 1.689}, "bond_order": 0.9, "relaxed_force_constant_N_per_m": 449, "ligand's_intrinsic_charge_e": -0.33}], "angles_degrees": {"Cl–Si–Cl": [106], "Cl–Si–N": [105, 117], "N–Si–N": [109]}, "centre's_charge_e": {"intrinsic": 1.37, "Bader": 3.08}, "dipole_moment_D": 2.32, "highest_filled_level_eV": -8.05, "orbital_gap_eV": 7.6, "zero_point_energy_kJ_per_mol": 149.7, "entropy_at_298_K_J_per_mol_K": 354, "strongest_harmonic_infrared_bands_[cm⁻¹,km/mol]": [[404, 164], [558, 218], [893, 149], [959, 143], [1570, 151]], "atoms_Å": "Si 0.000 0.000 0.000; Cl 1.497 0.668 -1.241; Cl -1.531 1.360 -0.192; N 0.725 -0.114 1.522; H 0.189 -0.434 2.312; H 1.457 0.522 1.787; N -0.698 -1.489 -0.387; H -0.142 -2.327 -0.362; H -1.440 -1.542 -1.064"}}, {"species": "SiCl2(NH2)", "name": "amidodichlorosilicon", "formula": "H2Cl2NSi", "spin": "doublet", "⟨S²⟩_in_ωB97M-V": 0.752, "starts_relaxed": {"by the learned potential": 24, "by DFT, until clearly higher": 3}, "in_PBE0-D3(BJ)": {"bonds_to_the_centre": [{"ligand": "Cl", "count": 2, "distances_Å": {"Si–Cl": 2.06}, "bond_order": 0.93, "relaxed_force_constant_N_per_m": 255, "ligand's_intrinsic_charge_e": -0.31}, {"ligand": "NH2", "count": 1, "distances_Å": {"Si–N": 1.704}, "bond_order": 0.99, "relaxed_force_constant_N_per_m": 391, "ligand's_intrinsic_charge_e": -0.3}], "angles_degrees": {"Cl–Si–Cl": [112], "Cl–Si–N": [107]}, "centre's_charge_e": {"intrinsic": 0.93, "Bader": 2.23}, "centre's_intrinsic_spin_population": 0.69, "dipole_moment_D": 2.66, "highest_filled_level_eV": -6.23, "orbital_gap_eV": 3.58, "zero_point_energy_kJ_per_mol": 76.8, "entropy_at_298_K_J_per_mol_K": 333, "strongest_harmonic_infrared_bands_[cm⁻¹,km/mol]": [[370, 142], [554, 144], [816, 59], [872, 95], [1561, 68]], "atoms_Å": "Si 0.000 0.000 0.000; Cl -0.994 1.730 -0.512; Cl 0.298 -0.131 2.034; N 1.540 0.075 -0.726; H 1.631 0.351 -1.691; H 2.265 -0.563 -0.440"}}, {"species": "NH2", "name": "aminyl radical", "formula": "H2N", "smiles": "[NH2]", "spin": "doublet", "⟨S²⟩_in_ωB97M-V": 0.753}], "run_times": ["search over shapes, conformers and spins, with the learned potential OrbMol-v2, 3 runs (3 to 9 atoms): 13 to 38 s each on 4 vCPUs (AMD EPYC).", "PBE0-D3(BJ) relaxations and vibrations, in the DFT code, 3 runs (3 to 9 atoms): 11 to 170 s each on 4 vCPUs (AMD EPYC).", "single points in four functionals, with PBE0's charges and bond orders, in the DFT code, 3 runs (3 to 9 atoms): 13 to 57 s each on 4 vCPUs (AMD EPYC).", "CCSD(T) in a triple-zeta basis, and MP2 in a quadruple-zeta one, in the DFT code, 2 runs (6 to 9 atoms): 33 to 34 s each on 8 vCPUs (AMD EPYC).", "CCSD(T) in a triple-zeta basis, and MP2 in a quadruple-zeta one, in the DFT code (3 atoms): 6 s on 4 vCPUs (AMD EPYC).", "PBE0-D3(BJ) single points of the two unrelaxed fragments, in the DFT code (6 atoms): 6 s on 4 vCPUs (AMD EPYC)."]}